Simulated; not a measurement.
{"formula": "Mn2O3", "space_group": "C2/c", "property": "effective masses", "method": {"name": "r²SCAN+U without spin–orbit coupling or phonons, as the bare bands' conductivity masses, averaged over each edge's carriers at 300 K", "program": "The DFT code and BoltzTraP2 26.3.1"}, "notes": ["A carrier's mass is the harmonic mean over directions.", "The distance to the next band is the least at one k-point, among the states within 0.1 eV of the edge.", "The moments are held in their order, which a real crystal may have lost at 300 K. Another order, even of nearly the same energy, can halve or double a heavy mass.", "These masses can depend strongly on the U, and with the same U two codes differed by a quarter in one of our tests. Real carriers in such a crystal may hop as small polarons, which are left out.", "Coordinates of k are in the reciprocal axes of the conventional cell.", "The remaining notes are on the crystal's structure and ground state.", "In our tests on oxides, the gap in r²SCAN with a U missed measured ones by 0.5 eV on average, and was about as often too wide as too narrow.", "r²SCAN+U can choose the wrong magnetic order, or give one to a crystal that really has none."], "caution": "Some of these results are doubtful; see the notes after them.", "structure": {"cell": {"a": 8.312, "b": 5.408, "c": 5.386, "beta": 120.97}, "sites": [["Mn", "8f", 0.0944, 0.2461, 0.0465], ["O", "4e", 0, 0.4131, 0.25], ["O", "8f", 0.1535, 0.1212, 0.7563]], "relaxed_in": "r²SCAN+U (U = 1.7 eV on Mn)", "starting_structure": "a calculated one from the Materials Project"}, "values": {"electron_mass_mₑ": 2.2, "electron_masses_by_direction_mₑ": {"at 17° from the normal to the bc plane": 0.96, "at 17° from c": 4.8, "along b": 8.0}, "electron_density_of_states_mass_mₑ": 4.9, "effective_density_of_conduction_states_at_300_K_per_cm3": 2.7e+20, "conduction_bottom_at": "near k = (0.57, 0, −0.61)", "distance_to_the_next_conduction_band_of_its_spin_eV": 0.65, "hole_mass_mₑ": 5.1, "hole_masses_by_direction_mₑ": {"at 13° from [10−1]": 3.9, "along b": 4.1, "at 14° from [101]": 12}, "hole_density_of_states_mass_mₑ": 7.4, "effective_density_of_valence_states_at_300_K_per_cm3": 5e+20, "valence_top_at": "near k = (0.89, 0, −0.17)", "distance_to_the_next_valence_band_of_its_spin_eV": 0.4}, "ground_state": {"method": "r²SCAN+U", "program": "dft", "energy_above_hull_meV_per_atom": 42, "magnetic_order": "antiferromagnetic"}, "notes_on_the_results": {"notes": ["The gap of these bands, 1.07 eV, is well under HSE06's, 2.47, but HSE06 can overstate the gaps of such compounds, so either may be the nearer.", "The remaining notes are on the crystal's structure and ground state.", "The crystal lies 42 meV per atom above another structure of this formula, a measured one (COD 9007520) in space group Pbca."], "on_the_method": {"known_error": "We have no test on magnets or on bands as narrow as its holes', whose masses depend strongly on the functional and the U, and whose real carriers often hop as small polarons."}}, "run_times": {"this_property": ["r²SCAN+U single point with band energies, 6 runs (10 atoms, 392 k-points, spin-polarised): from 16 s (bands at 2 k-points) to 36 s (bands at 320 k-points) on 16 vCPUs (AMD EPYC), summing to 2.4 min.", "BoltzTraP2, band interpolation and Boltzmann transport (10 atoms, 8 bands, 682 irreducible k-points): 18 s on 4 vCPUs (AMD EPYC).", "Together these used 40 vCPU-minutes."]}}